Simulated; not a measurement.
{"formula": "BSe", "space_group": "R-3m", "property": "band gap under pressure", "method": {"name": "r²SCAN+rVV10, from cells of slightly less and more volume with the shape and atoms relaxed, at 0 K", "program": "dft", "known_error": "In our tests of r²SCAN on nine mostly stiff crystals without moments, the gap's dE/d ln V was on average 1.0 eV from the measured one and its dE/dP 7 meV per GPa, though a soft crystal's error per GPa can be many times that."}, "notes": ["Its molecules, chains or layers are only weakly bound to one another, so the modulus, and any slope per GPa, is rough.", "The remaining notes are on the crystal's structure and ground state.", "The gap in r²SCAN+rVV10 is typically 20 to 30% too narrow, by our tests."], "structure": {"cell": {"a": 3.255, "c": 21.233}, "sites": [["B", "6c", 0, 0, 0.0396], ["Se", "6c", 0, 0, 0.2504]], "relaxed_in": "r²SCAN+rVV10", "starting_structure": "a calculated one from the Open Quantum Materials Database"}, "values": {"gap_slope_with_pressure_meV_per_GPa": -180, "gap_slope_with_log_volume_eV": 5.48, "least_direct_gap_slope_with_log_volume_eV": 2.06, "hydrostatic_bulk_modulus_GPa": 30.5}, "ground_state": {"method": "r²SCAN+rVV10", "program": "dft", "energy_above_hull_meV_per_atom": 12, "band_gap_eV": 2.04, "magnetic_order": "none"}, "notes_on_the_results": {"notes": ["With 2% less and more volume (steps of 0.02 in ln V), and the shape and atoms relaxed, the pressure changes by +0.70 and −0.52 GPa, which is a bulk modulus of 30.5 GPa. Each 1% of volume changes a by 0.08% and c by 0.84%.", "The r²SCAN+rVV10 gap changes by −114 meV when squeezed and by +105 meV when stretched, so dE/d ln V is 5.48 eV and dE/dP is −179.8 meV per GPa.", "The least direct gap changes by −44 meV when squeezed and by +38 meV when stretched, so its dE/d ln V is 2.06 eV and its dE/dP is −67.6 meV per GPa.", "The remaining notes are on the crystal's structure and ground state.", "The crystal lies 12 meV per atom above another structure of this formula, one from our own calculations in space group C2/m."]}, "run_times": {"this_property": ["r²SCAN+rVV10 relaxation in a fixed cell, 5 runs (4 atoms, 722 k-points): from 7 s (1 step) to 14 s (4 steps) on 4 vCPUs (AMD EPYC), summing to 52 s.", "r²SCAN+rVV10 single point with band energies, 3 runs (4 atoms, 196 k-points, bands at 59 k-points): 5 to 6 s each on 4 vCPUs (AMD EPYC), summing to 16 s.", "Together these used 4.5 vCPU-minutes."]}}